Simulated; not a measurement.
{"formula": "BaAlSiH", "space_group": "P3m1", "property": "orbital make-up of the electronic states", "method": {"name": "r²SCAN, with Löwdin's projections of the states", "program": "our DFT code", "known_error": "In our tests on 61 crystals, our DFT code and VASP agreed within 0.05 eV on a centre and 1 point on a share nine times in ten, but another choice of orbitals often changes a share by 10 to 60% of itself, and typically moves a centre by 0.1 eV, or by 0.3 for an early metal's d and 0.7 for a metal's p."}, "notes": ["Our DFT code projects the states on free atoms' orbitals, made orthogonal by Löwdin's method, and our own script averages over energy, so counts and shares are approximate.", "A shell's centre is the mean energy of the middle 80% of its filled states, over all its element's atoms, and its marks are the means around their 10% and 90% points. Its count includes its share of the bonds, so a formally empty shell has one too.", "Energies are from the valence-band top, and states are counted down to −12 eV, or −17 for Ba 5p, Al 3p and Si 3p. A shell may have gaps between its marks, so its centre is a mean and needn't be a level. Weight in a distant band can pull a mark far out, and the centre too.", "The shares of the highest filled and the lowest empty state are means over any states that are degenerate with them. Those within 0.3 eV can differ, since a flatter band nearby can outweigh that state.", "The rest of the states lies in shells that aren't named, such as most elements' outer s, or in no orbital, as between the atoms. Most metals' empty p shells aren't projected on, so their neighbours' counts and shares take in part of that weight.", "The empty d shell of Ba is projected on for the shares, and not for the counts.", "The d shell of Ba is wide enough to take in part of the neighbours' states, so its weight in the filled states can be too high.", "These states are calculated without spin–orbit coupling, which would split Ba 5p."], "structure": {"cell": {"a": 4.318, "c": 5.257}, "sites": [["Ba", "1a", 0, 0, 0], ["Al", "1b", "1/3", "2/3", 0.4622], ["Si", "1c", "2/3", "1/3", 0.5419], ["H", "1b", "1/3", "2/3", 0.1338]], "relaxed_in": "r²SCAN", "starting_structure": "a calculated one from the Materials Project"}, "values": {"filled_shells": {"Ba 5p": {"electrons_per_atom": 6.0, "centre_eV": -13.04, "lower_mark_eV": -13.3, "upper_mark_eV": -11.9}, "Al 3p": {"electrons_per_atom": 2.2, "centre_eV": -3.38, "lower_mark_eV": -8.5, "upper_mark_eV": -0.9}, "Si 3p": {"electrons_per_atom": 3.6, "centre_eV": -1.43, "lower_mark_eV": -4.5, "upper_mark_eV": -0.4}, "H 1s": {"electrons_per_atom": 1.3, "centre_eV": -4.23, "lower_mark_eV": -6.0, "upper_mark_eV": -1.2}}, "shares_within_0.3_eV_of_the_valence_band_top_percent": {"Si 3p": 60, "H 1s": 12, "Ba 5d": 11, "Al 3p": 9, "the rest": 7}, "shares_within_0.3_eV_of_the_conduction_band_bottom_percent": {"Ba 5d": 43, "Al 3p": 26, "Si 3p": 11, "H 1s": 2, "the rest": 18}, "shares_of_the_highest_filled_state_percent": {"Si 3p": 61, "H 1s": 20, "Al 3p": 5, "Ba 5d": 3, "the rest": 10}, "shares_of_the_lowest_empty_state_percent": {"Ba 5d": 39, "Al 3p": 28, "Si 3p": 12, "H 1s": 3, "the rest": 19}}, "ground_state": {"method": "r²SCAN", "program": "our DFT code", "energy_above_hull_meV_per_atom": 0, "magnetic_order": "none"}, "notes_on_the_results": {"notes": ["The highest energy at which Ba 5p holds most of the states is −12.71 eV, and the next band begins 3.65 eV above that.", "The remaining notes are on the crystal's structure and ground state.", "At its size, the gap in r²SCAN is typically 20 to 40% too narrow, by our tests, and can be under half the real one."]}, "run_times": {"this_property": ["Our DFT code, r²SCAN single point with density of states, 2 runs (4 atoms, 245 k-points, 2,475-point k-mesh for the density of states): 13 to 16 s each on 4 vCPUs (AMD EPYC).", "Of these, the runs added for the analysis of the shells (methods run: r²SCAN) used 64 vCPU-seconds.", "Of these, the runs added for the analysis of the band edges (methods run: r²SCAN) used 52 vCPU-seconds.", "A calculation may also rest on runs that weren't added for it."]}}